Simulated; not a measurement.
{"formula": "Bi12TiO20", "space_group": "I23", "property": "point defect", "of": {"defect": "Nb on Ti's site"}, "method": {"name": "DD-RSH-CAM supercell at one k-point, with the atoms held where r²SCAN left them after a search in PBEsol, and corrected for its size", "program": "VASP 6.6.1, with our DFT code for the band gap and the permittivities, and pydefect 0.10.1 for the correction", "known_error": "Seventeen donors' levels were 0.19 eV from measured ones on average, but the six deeper than 0.1 eV were 0.4 off and the worst 1.7."}, "notes": ["Charges from +1 to −1 were calculated, in a supercell of 66 atoms whose images lie 10.2 Å apart. There, at one mean-value k-point, away from Γ, VASP relaxed eleven defect structures with PBEsol, and then, with r²SCAN, the best at each charge that the defect held. A relaxation stops, often at its first step in the second functional, once it is predicted to gain under 4 meV more in the first or 8 meV in the second, and that gain is counted. One that runs out of steps may have up to 50 meV left. The size correction (after Kumagai and Oba) uses a static permittivity of 42.", "Only the nearest neighbours are listed, so longer bonds may be left out.", "The remaining notes are on the crystal's structure and ground state.", "With spin–orbit coupling a gap in r²SCAN is usually too narrow, so it needn't be nearer the real one than the gap without."], "caution": "Some of these results are doubtful; see the notes after them.", "values": {"host_band_gap_eV": 4.17, "stable_charges": null, "transition_levels": [{"charges": "+1/-1", "above_valence_band_eV": null, "below_conduction_band_eV": null}]}, "structure": {"cell": {"a": 10.216}, "sites": [["Bi", "24f", 0.0159, 0.1769, 0.3189], ["Ti", "2a", 0, 0, 0], ["O", "8c", 0.1932, 0.1932, 0.1932], ["O", "8c", 0.3967, 0.3967, 0.3967], ["O", "24f", 0.0125, 0.3667, 0.7479]], "relaxed_in": "r²SCAN", "starting_structure": "a calculated one from the Materials Project"}, "ground_state": {"method": "r²SCAN", "program": "our DFT code", "energy_above_hull_meV_per_atom": 0, "magnetic_order": "none"}, "notes_on_the_results": {"notes": ["VASP then ran DD-RSH-CAM on two of the defect's structures and on the perfect cell, with the atoms held. Those are the states that were stable in r²SCAN or might become so, with any other spin that lay lowest in PBEsol but that neither of the two could hold, and the hybrid hasn't tested any other charge. The valence-band top is the perfect cell's highest level, moved by r²SCAN's step from its k-point to the true top, and the gap of 4.2 eV is DD-RSH-CAM's by our DFT code. These values leave out spin–orbit coupling, which narrows the ground state's gap by 0.29 eV. DD-RSH-CAM's share of exact exchange falls from 100% at short range to 18% at long range, which is the inverse of the crystal's electronic permittivity, and is half way between at 0.4 Å. Where a band edge is made of d levels whose shell isn't full, DD-RSH-CAM's gap can be far too wide: by 1 to 3 eV in the monoxides from MnO to NiO (Liu et al., 2020, J. Phys.: Condens. Matter 32, 015502). In our tests it is 0.7 eV too wide in TiO₂, whose shell is empty, and in LiCoO₂, whose cobalt has no moment, it is 6.5 eV where HSE06 gives 4.2.", "The study in r²SCAN has these doubts. At a charge of −1, but for the move of the conduction-band bottom to HSE06's, electrons are bound hardly more deeply than in the perfect crystal, if at all, and may lie on the host. So that charge isn't counted. Whether a charge more negative than +1 is stable isn't known, since that turns on an energy that this method can't give. The hybrid ran only on its structures, so a level beside a charge of −1 isn't settled here either.", "As the Fermi level rises through the gap, the defect's charge seems to go from +1 to −1. (+1/−1) isn't settled, and came out 4.10 eV above the valence-band top and 0.07 eV below the conduction-band bottom. It takes more than one electron at once, but there the charge 0 lies 0.06 eV higher by a hydrogen-like estimate, so near that a negative U isn't shown.", "Counting from the valence-band top, the study from r²SCAN's energies, in HSE06's gap of 3.5 eV, has (+1/−1) at 3.51 eV. That puts (+1/−1) 0.02 eV below HSE06's conduction-band bottom. Not all of that study's levels are settled.", "At a charge of +1, it has 4 O at 1.87 Å, where Ti had 4 O at 1.83 Å. At a charge of −1, it has 4 O at 1.87 to 1.90 Å, where Ti had 4 O at 1.83 Å, and one O atom has moved 1.1 Å away from the defect's site.", "Where Nb has a partly filled d or f shell, its levels are less sure, since its structures and spins come from semilocal functionals, and a hybrid too can misplace such a shell. At a charge of −1 the extra electrons spread widely from each of the search's usual starting structures that settled in PBEsol, whose conduction band lies too low. So four distorted starting structures were relaxed again at a k-point where that band lies 0.62 eV higher. The lowest structure that kept those electrons localised was relaxed in r²SCAN at the usual k-point, and kept them there too.", "The remaining notes are on the crystal's structure and ground state.", "The ground state's band edges weren't searched for again with spin–orbit coupling, so its gap with that may be too wide.", "Without spin–orbit coupling, a wide gap in r²SCAN of an oxide of Bi is typically within about 10% of the measured edge of absorption."]}, "run_times": {"this_property": ["Our DFT code, r²SCAN DFPT permittivity and Born charges with their ground state (33 atoms, 3×3×3 k-mesh, further k-points of its own for the field's response): 57 s on 16 vCPUs (AMD EPYC).", "Our DFT code, RPA@r²SCAN dielectric matrix at one q-point with its ground state (33 atoms, 1 k-point, 2,224 empty bands, 100 eV screening cutoff): 82 s on 16 vCPUs (AMD EPYC).", "Our DFT code, DD-RSH-CAM single point (33 atoms, 3×3×3 k-mesh): 2.1 min on 16 vCPUs (AMD EPYC).", "Our DFT code, DD-RSH-CAM's screened stand-in single point with band energies (33 atoms, 3×3×3 k-mesh, bands at 2 k-points): 3.9 min on 16 vCPUs (AMD EPYC).", "Our DFT code, r²SCAN single point (33 atoms, 5×5×5 k-mesh): 18 s on 16 vCPUs (AMD EPYC).", "Our DFT code, HSE06 single point with band energies (33 atoms, 3×3×3 k-mesh, bands at 2 k-points): 2.4 min on 16 vCPUs (AMD EPYC).", "Our DFT code, r²SCAN single point with band energies (33 atoms, 32 k-points, bands at 4 k-points): 29 s on 4 vCPUs (AMD EPYC).", "Our DFT code, r²SCAN DFPT Γ-point phonons, permittivity and Born charges with their ground state (33 atoms, 3×3×3 k-mesh, further k-points of its own for the field's response): 3.2 min on 16 vCPUs (AMD EPYC).", "pydefect, finite-size charge corrections, 16 runs: 2 to 4 s each on 4 vCPUs (AMD EPYC), summing to 39 s.", "Its runs, timed or not, include those on the perfect crystal, and the semilocal search for the defect's structures."]}}